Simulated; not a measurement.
{"material": "amorphous SiO₂/largely crystalline HfO₂ with an oxide layer of 75% Sn and 25% Mg", "family": "dipole layers between amorphous silica and largely crystalline hafnia", "design": {"dopant": "Sn", "codopant": "Mg", "share": 25}, "added_cations_1e14_per_cm2": {"Mg": 1.81, "Sn": 5.44}, "method": "Learned potentials made this structure. NEP89 quenched the two films, and PET-MAD relaxed them, and then, with every mass set to 25 u, melted the middle of the stack at 5000 K, held it at 3200 K for 4.5 ps, cooled it to 1400 K in 9 ps and then to 100 K, and relaxed it. r²SCAN at 500 eV (PAW, Γ point, dipole correction) then relaxed it for up to 12 steps, towards 0.12 eV/Å. Atoms tagged 0 stayed where the potentials put them, and those tagged 2 moved as one body. The undoped stacks' and crystalline oxides' values were calculated beforehand in the DFT code, with the same PAW files. A threshold shift is the vacuum step of a blank, which is the same stack with a layer of HfO₂, less this stack's.", "check_against_measurements": "This method missed its check: for six elements, differences between mean shifts were 0.32 V off, where 0.25 was allowed and predicting no change gives 0.44. That supports a large change's direction, and not its size. The other quantities are unchecked. No measured shift was compared for Sn.", "limits": "There is no silicon channel, gate metal or fixed charge, and the layer was put at the interface by hand. The potentials have no explicit long-range electrostatics. PET-MAD's energies favour large dipoles more than r²SCAN's do, so it probably exaggerates differences between layers. The slab's free faces can set its gap. The melt's height is fixed by an assumed volume for each oxide, which the added thickness mostly repeats.", "note": "This is one small glass. Its step scatters from glass to glass by 0.6 to 1.2 V, depending on the layer, so only the mean of many is a prediction. A state's shares are as the DFT code divides it among the atoms, and another division would give other shares.", "zero_of_the_shifts": "The blank only adds HfO₂ to HfO₂, which should shift nothing, yet its vacuum step lies 0.26 ± 0.05 V from that of the stack with no layer, for an unknown cause. So the zero of these shifts is unsure by about that much, and those from the blank were mostly more negative than the measured ones. This layer's mean shift is negative from the blank and positive from the stack with no layer, so the calculation doesn't show which way it moves a threshold.", "threshold_shift_of_all_cells_V": {"mean": -0.098, "standard_error": 0.077, "cells": 116, "mean_from_the_stack_with_no_layer": 0.179}, "r2SCAN": {"vacuum_step_hafnia_less_silica_eV": -0.521, "slab_gap_eV": 1.216, "highest_filled_state_shares": {"O": 0.95, "Si": 0.0, "Hf": 0.05, "Sn": 0.0, "Mg": 0.0}, "lowest_empty_state_shares": {"O": 0.52, "Si": 0.04, "Hf": 0.01, "Sn": 0.42, "Mg": 0.0}, "threshold_shift_V": -1.038, "largest_force_left_eV_per_angstrom": 2.005, "dopants": {"Mg": {"effective_coordination_number": 3.66, "oxygen_bond_angstrom": 1.964, "share_of_its_oxygens_on_Si": 0.62, "share_of_its_oxygens_on_Hf": 0.5}, "Sn": {"effective_coordination_number": 4.71, "oxygen_bond_angstrom": 2.017, "share_of_its_oxygens_on_Si": 0.4, "share_of_its_oxygens_on_Hf": 0.64}}, "Si_O_Si_bridges": 40, "oxygens_on_one_Si": 17, "O_O_bonds": 0}, "structure_from_the_learned_potentials": {"cell_angstrom": [10.5, 10.5, 29.0], "elements": "O O Si O O O O Si Si O O Si O O O Si O O Si Si Si O O Si O O O Si O O Si Si O O O O O Si Si O O O Si Si O O Si O O Si O O O O O O O O O Si O Si Si O O O O Si Si O O Si O Hf O Hf O Hf Hf O O Hf Hf O O O O Hf O O O O O O O Hf O Hf O Hf O Hf O O Hf O O Hf O O O Hf O Hf O O O O O Hf O O O Hf O O O O Hf Hf O Hf Hf Hf O O O Hf O O O O O Hf Sn Sn O Sn O Mg O O O O Mg O O Sn O O O Sn O O O Sn", "tags": "0111010001010011100100100000110011000100101011101110101000011010111101111122111211212222112221121111121221112222222211111211121212211212222112221111111111111111111111", "positions_angstrom": [[2.293, 9.936, 7.187], [7.216, 1.81, 16.328], [5.524, 5.51, 12.368], [2.677, 5.485, 10.698], [10.026, 10.475, 7.392], [9.375, 8.668, 10.681], [7.614, 9.796, 6.083], [3.198, 8.731, 6.592], [0.568, 2.601, 8.66], [3.312, 8.66, 14.017], [9.346, 1.275, 5.295], [3.394, 7.065, 13.752], [1.461, 1.271, 8.668], [9.196, 4.045, 5.427], [4.479, 1.217, 15.342], [6.808, 5.596, 9.693], [7.639, 1.11, 10.257], [6.15, 9.936, 8.239], [1.002, 10.329, 8.086], [8.38, 1.221, 17.289], [3.392, 6.002, 7.469], [3.493, 7.612, 7.745], [5.425, 7.969, 16.239], [0.441, 7.893, 5.792], [5.853, 1.203, 6.277], [0.282, 7.858, 7.434], [1.754, 5.787, 7.535], [6.083, 5.442, 6.734], [7.803, 6.703, 10.321], [5.268, 0.33, 10.691], [0.398, 6.431, 8.244], [9.341, 2.633, 6.216], [7.502, 4.076, 9.718], [3.966, 3.105, 10.504], [2.081, 8.043, 5.52], [0.166, 2.857, 7.118], [4.703, 9.292, 6.111], [3.03, 4.235, 9.76], [6.062, 10.117, 6.622], [10.09, 9.16, 5.211], [1.525, 4.01, 14.31], [6.029, 2.026, 8.738], [0.304, 4.958, 13.791], [9.2, 10.286, 5.987], [0.996, 9.457, 9.441], [1.584, 3.652, 9.316], [0.404, 9.07, 10.877], [9.614, 5.577, 7.648], [0.468, 10.319, 11.943], [4.566, 2.831, 11.996], [9.67, 2.516, 9.401], [6.267, 6.156, 8.177], [6.104, 2.317, 12.323], [4.55, 5.86, 6.267], [0.299, 6.148, 14.95], [10.116, 6.56, 5.28], [7.469, 5.895, 5.961], [5.995, 3.833, 6.738], [8.076, 2.392, 7.195], [6.243, 0.592, 9.437], [4.898, 6.797, 13.143], [9.087, 5.544, 6.072], [8.365, 2.741, 10.292], [3.85, 4.76, 8.438], [1.33, 7.932, 11.512], [0.274, 5.338, 12.206], [5.538, 5.593, 10.733], [1.398, 6.273, 11.388], [6.465, 2.39, 7.22], [8.83, 2.859, 11.772], [0.485, 6.38, 9.825], [8.147, 7.894, 11.385], [6.294, 4.847, 20.14], [6.36, 8.331, 18.048], [4.592, 0.529, 21.78], [8.084, 1.791, 23.358], [8.506, 4.608, 17.745], [1.586, 5.924, 16.545], [2.719, 3.159, 18.554], [6.33, 2.942, 23.787], [4.773, 3.103, 18.305], [4.456, 9.658, 15.485], [9.83, 4.376, 22.256], [1.263, 1.21, 14.38], [4.592, 5.778, 21.774], [9.837, 0.5, 23.733], [1.081, 0.534, 21.775], [4.586, 7.038, 23.356], [8.26, 7.615, 18.686], [2.36, 2.253, 16.599], [9.84, 8.191, 23.785], [8.088, 8.507, 21.972], [4.589, 8.505, 21.967], [6.396, 9.823, 20.018], [3.13, 1.228, 19.172], [4.585, 1.791, 23.358], [6.969, 8.995, 11.464], [4.607, 5.836, 19.55], [5.278, 10.123, 13.459], [1.206, 0.554, 16.366], [3.521, 5.604, 17.692], [1.082, 1.791, 23.357], [8.535, 7.451, 12.901], [1.081, 3.258, 21.966], [1.083, 7.042, 23.352], [2.692, 9.471, 20.165], [3.087, 4.473, 20.054], [8.251, 6.239, 14.475], [6.341, 0.5, 23.73], [4.584, 3.252, 21.964], [2.834, 5.749, 23.718], [9.837, 9.628, 22.259], [8.08, 5.784, 21.775], [2.833, 4.372, 22.253], [8.082, 3.257, 21.968], [1.076, 5.782, 21.772], [4.798, 7.921, 19.275], [9.587, 4.514, 20.074], [5.196, 10.132, 17.618], [9.607, 8.533, 17.181], [10.27, 9.774, 15.439], [2.834, 8.189, 23.784], [8.163, 10.105, 17.589], [4.442, 10.204, 19.52], [6.129, 6.184, 18.063], [6.335, 5.749, 23.732], [6.696, 5.464, 15.389], [6.334, 8.19, 23.789], [2.908, 2.665, 14.651], [6.34, 9.624, 22.261], [8.092, 0.533, 21.777], [1.144, 0.244, 19.697], [8.001, 5.638, 19.334], [6.333, 4.376, 22.258], [9.833, 1.782, 16.763], [9.832, 2.942, 23.785], [2.834, 0.499, 23.726], [8.086, 7.038, 23.36], [2.833, 2.94, 23.784], [0.65, 7.302, 17.449], [9.889, 9.918, 20.206], [1.086, 8.508, 21.962], [9.831, 5.75, 23.728], [2.837, 9.624, 22.259], [5.378, 2.352, 16.653], [3.577, 10.064, 12.148], [3.502, 1.894, 12.813], [5.021, 5.83, 16.272], [2.3, 6.34, 12.908], [8.155, 0.196, 19.844], [3.291, 6.397, 15.274], [8.272, 0.709, 13.524], [8.465, 7.627, 15.912], [4.524, 4.269, 12.768], [7.781, 3.455, 13.156], [8.388, 1.871, 18.801], [9.263, 4.441, 14.126], [9.896, 3.363, 18.414], [0.868, 2.214, 19.173], [1.079, 4.341, 17.654], [4.442, 3.833, 15.595], [10.154, 0.201, 13.667], [2.722, 9.826, 16.313], [7.02, 5.231, 12.868], [0.535, 10.012, 17.934], [6.753, 0.308, 12.263]]}, "structure_after_r2SCAN": {"cell_angstrom": [10.5, 10.5, 29.0], "elements": "O O Si O O O O Si Si O O Si O O O Si O O Si Si Si O O Si O O O Si O O Si Si O O O O O Si Si O O O Si Si O O Si O O Si O O O O O O O O O Si O Si Si O O O O Si Si O O Si O Hf O Hf O Hf Hf O O Hf Hf O O O O Hf O O O O O O O Hf O Hf O Hf O Hf O O Hf O O Hf O O O Hf O Hf O O O O O Hf O O O Hf O O O O Hf Hf O Hf Hf Hf O O O Hf O O O O O Hf Sn Sn O Sn O Mg O O O O Mg O O Sn O O O Sn O O O Sn", "tags": "0111010001010011100100100000110011000100101011101110101000011010111101111122111211212222112221121111121221112222222211111211121212211212222112221111111111111111111111", "positions_angstrom": [[2.293, 9.936, 7.187], [7.5, 2.866, 15.694], [5.511, 5.418, 12.495], [2.673, 5.483, 10.671], [10.026, 10.475, 7.392], [9.566, 8.67, 11.37], [7.614, 9.796, 6.083], [3.198, 8.731, 6.592], [0.568, 2.601, 8.66], [3.236, 9.002, 13.232], [9.346, 1.275, 5.295], [3.392, 7.392, 13.432], [1.461, 1.271, 8.668], [9.196, 4.045, 5.427], [4.871, 2.23, 15.077], [6.851, 5.684, 9.722], [7.574, 1.084, 10.256], [6.15, 9.936, 8.239], [1.002, 10.329, 8.086], [8.502, 2.032, 16.749], [3.392, 6.002, 7.469], [3.493, 7.612, 7.745], [5.548, 8.764, 16.047], [0.441, 7.893, 5.792], [5.853, 1.203, 6.277], [0.282, 7.858, 7.434], [1.754, 5.787, 7.535], [6.083, 5.442, 6.734], [7.808, 6.878, 10.308], [5.028, 0.194, 10.508], [0.398, 6.431, 8.244], [9.341, 2.633, 6.216], [7.585, 4.172, 9.706], [3.959, 3.108, 10.343], [2.081, 8.043, 5.52], [0.166, 2.857, 7.118], [4.703, 9.292, 6.111], [2.985, 4.252, 9.709], [6.062, 10.117, 6.622], [10.09, 9.16, 5.211], [1.513, 4.414, 14.116], [6.029, 2.026, 8.738], [0.295, 5.361, 13.721], [9.2, 10.286, 5.987], [0.712, 9.472, 9.394], [1.533, 3.68, 9.322], [0.559, 9.117, 10.936], [9.614, 5.577, 7.648], [0.954, 10.447, 11.851], [4.588, 2.832, 11.79], [9.681, 2.491, 9.463], [6.267, 6.156, 8.177], [6.083, 2.297, 12.046], [4.55, 5.86, 6.267], [0.245, 6.595, 14.82], [10.116, 6.56, 5.28], [7.469, 5.895, 5.961], [5.995, 3.833, 6.738], [8.076, 2.392, 7.195], [6.182, 0.575, 9.412], [4.894, 6.839, 13.063], [9.087, 5.544, 6.072], [8.367, 2.839, 10.304], [3.85, 4.76, 8.438], [1.672, 8.016, 11.194], [0.167, 5.688, 12.131], [5.663, 5.536, 10.857], [1.434, 6.383, 11.291], [6.465, 2.39, 7.22], [8.705, 2.815, 11.833], [0.462, 6.431, 9.812], [8.119, 7.922, 11.561], [6.361, 5.58, 19.856], [6.413, 9.129, 17.998], [4.623, 1.306, 21.502], [8.115, 2.568, 23.081], [8.737, 5.553, 17.356], [1.63, 6.705, 16.384], [2.924, 3.881, 18.202], [6.361, 3.719, 23.51], [4.906, 4.051, 17.754], [4.819, 10.709, 15.575], [9.861, 5.154, 21.978], [1.372, 1.774, 14.095], [4.623, 6.556, 21.496], [9.868, 1.277, 23.455], [1.112, 1.311, 21.497], [4.617, 7.815, 23.078], [8.311, 8.444, 18.535], [2.484, 2.855, 16.307], [9.871, 8.969, 23.508], [8.119, 9.284, 21.694], [4.62, 9.283, 21.689], [6.498, 10.621, 19.721], [3.277, 2.056, 18.947], [4.616, 2.568, 23.081], [7.056, 9.153, 11.475], [4.646, 6.611, 19.361], [5.572, 10.458, 13.48], [1.302, 1.216, 16.119], [3.496, 6.62, 17.523], [1.113, 2.569, 23.08], [8.083, 7.297, 13.048], [1.112, 4.035, 21.688], [1.114, 7.819, 23.074], [2.734, 10.286, 19.889], [3.177, 5.193, 19.733], [8.315, 6.432, 14.838], [6.372, 1.278, 23.452], [4.615, 4.03, 21.686], [2.865, 6.526, 23.44], [9.868, 10.406, 21.981], [8.111, 6.561, 21.497], [2.864, 5.149, 21.976], [8.113, 4.034, 21.69], [1.107, 6.559, 21.494], [4.838, 8.719, 19.102], [9.593, 5.243, 19.771], [5.319, 10.942, 17.462], [9.634, 9.261, 17.016], [10.568, 10.19, 15.236], [2.865, 8.966, 23.506], [8.2, 10.937, 17.062], [4.483, 11.05, 19.369], [6.191, 7.033, 17.896], [6.366, 6.526, 23.454], [6.589, 5.709, 15.688], [6.365, 8.968, 23.511], [3.032, 3.268, 14.433], [6.371, 10.401, 21.984], [8.123, 1.311, 21.499], [1.159, 1.026, 19.44], [8.051, 6.432, 19.094], [6.364, 5.153, 21.98], [10.017, 2.369, 16.256], [9.863, 3.72, 23.508], [2.865, 1.277, 23.448], [8.117, 7.816, 23.082], [2.864, 3.718, 23.506], [0.579, 7.954, 17.303], [9.873, 10.783, 19.862], [1.118, 9.286, 21.684], [9.862, 6.527, 23.45], [2.868, 10.402, 21.981], [5.765, 3.813, 16.033], [3.981, 10.398, 12.242], [3.512, 1.81, 12.53], [4.937, 6.784, 16.157], [2.289, 6.447, 12.832], [8.182, 1.186, 19.555], [3.248, 7.355, 15.065], [8.541, 0.806, 13.516], [8.553, 8.146, 15.807], [4.359, 4.18, 12.689], [8.029, 3.443, 13.499], [8.47, 2.725, 18.254], [9.341, 4.717, 14.182], [10.02, 4.202, 18.108], [0.932, 2.921, 18.758], [1.249, 5.038, 17.36], [4.159, 4.848, 15.275], [10.49, 0.527, 13.452], [3.007, 10.62, 15.774], [6.81, 4.927, 13.252], [0.751, 10.649, 17.673], [7.114, 0.499, 12.235]]}, "run_times": ["melt and quench of 2 cells with the learned potential PET-MAD, 64 runs (166 atoms): 2,126 to 6,181 s each on 4 vCPUs (AMD EPYC, Intel Xeon).", "r²SCAN relaxation, 127 runs (166 atoms): 137 to 1,280 s each on 16 vCPUs (AMD EPYC, Intel Xeon).", "HSE06 single point, 4 runs (166 atoms): 487 to 764 s each on 16 vCPUs (AMD EPYC, Intel Xeon)."]}